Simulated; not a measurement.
{"formula": "SrMg2Au4Al", "space_group": "R-3m", "property": "electric field gradients and quadrupole couplings", "method": {"name": "r²SCAN", "program": "dft", "known_error": "These runs use's own PAW data, which differ from the ground state's."}, "notes": ["The gradients are for atoms at rest. Vzz is the tensor's principal value of largest size. A coupling is the size of eQVzz/h, for the isotope's tabulated quadrupole moment Q (Stone, IAEA, INDC(NDS)-0833, 2021). A site's number counts its element's sites in the structure's order.", "Spin–orbit coupling is left out, which can move the gradients at and beside Au. In our tests it moved some heavy elements' by next to nothing, and Bi's in Bi₂Se₃ by over half."], "caution": "Some of these results are doubtful; see the notes after them.", "structure": {"cell": {"a": 4.519, "c": 28.086}, "sites": [["Sr", "3a", 0, 0, 0], ["Mg", "6c", 0, 0, 0.2369], ["Au", "6c", 0, 0, 0.1364], ["Au", "6c", 0, 0, 0.4052], ["Al", "3b", 0, 0, 0.5]], "relaxed_in": "r²SCAN", "starting_structure": "a calculated one from the Alexandria database"}, "values": {"sites": {"Sr": {"Vzz_1e21_V_per_m2": -0.03}, "Mg": {"Vzz_1e21_V_per_m2": 1.07, "asymmetry": 0.0, "isotope": "25Mg", "quadrupole_coupling_size_MHz": 5.17, "highest_NQR_line_MHz": 1.55}, "Au1": {"Vzz_1e21_V_per_m2": 6.09, "asymmetry": 0.0, "Vzz_axis": "along c (towards a neighbouring Mg)", "isotope": "197Au", "quadrupole_coupling_size_MHz": 80.6, "highest_NQR_line_MHz": 40.3}, "Au2": {"Vzz_1e21_V_per_m2": -3.96, "asymmetry": 0.0, "Vzz_axis": "along c (towards a neighbouring Al)", "isotope": "197Au", "quadrupole_coupling_size_MHz": 52.4, "highest_NQR_line_MHz": 26.2}, "Al": {"Vzz_1e21_V_per_m2": 0.53, "asymmetry": 0.0, "isotope": "27Al", "quadrupole_coupling_size_MHz": 1.88, "highest_NQR_line_MHz": 0.565}}}, "ground_state": {"method": "r²SCAN", "program": "dft", "energy_above_hull_meV_per_atom": 87, "magnetic_order": "none"}, "notes_on_the_results": {"notes": ["At Au1, a coarser mesh of k-points changes the gradient by 6%.", "By Löwdin's projections in the DFT code, Au1's d orbitals hold 9.72 electrons, and dxy + dx²−y² − (dxz + dyz)/2 − dz² is −0.04, with z along the axis of Vzz; Au2's d orbitals hold 9.74 electrons, and dxy + dx²−y² − (dxz + dyz)/2 − dz² is +0.03, with z along the axis of Vzz. These counts move charge from anions to cations, so they compare only between sites with like neighbours, and to about 0.03 electron. A positive imbalance makes Vzz more positive, but uneven p orbitals, which aren't counted, often outweigh it.", "The gradient at Au1 and Au2 is less sure than the known error says. Those of linear gold(I) were 11 to 38% too small, and those of square-planar gold(III) up to 1.9 mm/s off, most of all where the measured one is near zero.", "At Sr, Mg and Al, a coarser mesh of k-points may change the gradient by up to a quarter, or by 0.04 × 10²¹ V/m² where it is small.", "At Sr the asymmetry comes out as 0.00, and 87Sr's coupling and highest NQR line as 0.212 and 0.035 MHz. Only Vzz is given as a value, and it shows only that the gradient is near zero, since in a metal so small a one may be mostly the k-mesh's noise."]}, "run_times": {"this_property": ["r²SCAN single point with electric field gradients (8 atoms, 2,700 k-points): 2.0 min on 4 vCPUs (Intel Xeon).", "r²SCAN single point with electric field gradients on a coarser k-mesh as a check (8 atoms, 1,372 k-points): 36 s on 4 vCPUs (Intel Xeon).", "r²SCAN single point (8 atoms, 578 k-points): 34 s on 4 vCPUs (Intel Xeon).", "Together these used 13 vCPU-minutes."]}}